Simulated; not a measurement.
{"formula": "CaMnF4", "space_group": "I4/mcm", "property": "infrared spectrum", "method": {"name": "r²SCAN+U (U = 1.7 eV on Mn), from the harmonic vibrations at Γ and the Born charges, with those charges from Berry phases, and with the electronic permittivity in HSE06", "program": "dft", "known_error": "In our tests of r²SCAN on 200 measured infrared and Raman lines of 41 crystals, half of the frequencies were within 1.6% and nine in ten within 7%, soft ones worst, but no intensity was compared with a measurement; none of those tests was on a magnet."}, "notes": ["In our tests HSE06's electronic permittivity was 5% below the measured one in MnO, and 7 to 25% below PBEsol+U's in four oxides.", "By symmetry, the optical modes are 2A1g + B1g + 2B2g + 4Eg, seen in Raman spectra alone; 3A2u + 5Eu, seen in infrared spectra alone; and A1u + 2A2g + 3B1u + B2u, seen in neither.", "Only a few kinds of bond are examined in naming a mode's motion, so it may also stretch others.", "The lines are at their harmonic, transverse frequencies, and a negative one is imaginary. Stability away from Γ wasn't calculated. Intensities are areas, averaged over directions and for a mole of the formula as it's written. A relative one has the largest as 100, and is null where symmetry forbids the line. Brackets give the direction of the field that is absorbed. Only the main shares of the kinetic energy are given.", "The remaining notes are on the crystal's structure and ground state.", "In our tests on five chlorides and bromides, the gap in r²SCAN with a U was up to 1.5 eV too narrow. We have tested no fluoride, whose gap may be several eV too narrow.", "r²SCAN+U can choose the wrong magnetic order, or give one to a crystal that really has none."], "caution": "Some of these results are doubtful; see the notes after them.", "values": {"infrared_active_lines": 8, "strongest_line_cm-1": null, "as_calculated_for_the_unstable_structure": {"strongest_line_cm-1": 290, "its_intensity_km_per_mol": 478, "total_intensity_km_per_mol": 1593, "highest_polar_longitudinal_frequency_cm-1": 486, "lines": [{"frequency_cm-1": -93, "symmetry": "A2u (∥ c)", "relative_intensity": 13, "raman_active": false, "kinetic_energy": "F 87%", "motion": "stretches Mn–F"}, {"frequency_cm-1": 30, "symmetry": "Eu (⊥ c)", "relative_intensity": 47, "raman_active": false, "kinetic_energy": "Mn 75%, F 22%", "motion": "stretches Mn–F"}, {"frequency_cm-1": 45, "symmetry": "B1u", "relative_intensity": null, "raman_active": false, "kinetic_energy": "F 68%, Mn 32%"}, {"frequency_cm-1": 104, "symmetry": "Eg", "relative_intensity": null, "raman_active": true, "kinetic_energy": "F 99%", "motion": "stretches Mn–F"}, {"frequency_cm-1": 113, "symmetry": "A1g", "relative_intensity": null, "raman_active": true, "kinetic_energy": "F 100%", "motion": "stretches Mn–F"}, {"frequency_cm-1": 192, "symmetry": "B2u", "relative_intensity": null, "raman_active": false, "kinetic_energy": "F 100%"}, {"frequency_cm-1": 192, "symmetry": "B1g", "relative_intensity": null, "raman_active": true, "kinetic_energy": "F 100%"}, {"frequency_cm-1": 200, "symmetry": "A2g", "relative_intensity": null, "raman_active": false, "kinetic_energy": "Ca 93%"}, {"frequency_cm-1": 201, "symmetry": "B1u", "relative_intensity": null, "raman_active": false, "kinetic_energy": "Mn 65%, F 35%"}, {"frequency_cm-1": 206, "symmetry": "Eu (⊥ c)", "relative_intensity": 24, "raman_active": false, "kinetic_energy": "Ca 51%, Mn 28%, F 20%"}, {"frequency_cm-1": 255, "symmetry": "Eu (⊥ c)", "relative_intensity": 49, "raman_active": false, "kinetic_energy": "F 50%, Mn 44%"}, {"frequency_cm-1": 262, "symmetry": "Eg", "relative_intensity": null, "raman_active": true, "kinetic_energy": "F 78%, Ca 22%"}, {"frequency_cm-1": 277, "symmetry": "Eg", "relative_intensity": null, "raman_active": true, "kinetic_energy": "Ca 76%, F 24%"}, {"frequency_cm-1": 285, "symmetry": "B2g", "relative_intensity": null, "raman_active": true, "kinetic_energy": "F 100%", "motion": "stretches Mn–F"}, {"frequency_cm-1": 290, "symmetry": "A2u (∥ c)", "relative_intensity": 100, "raman_active": false, "kinetic_energy": "F 61%, Ca 29%", "motion": "stretches Mn–F"}, {"frequency_cm-1": 317, "symmetry": "A2u (∥ c)", "relative_intensity": 0, "raman_active": false, "kinetic_energy": "Ca 47%, Mn 45%"}, {"frequency_cm-1": 321, "symmetry": "Eu (⊥ c)", "relative_intensity": 94, "raman_active": false, "kinetic_energy": "F 79%, Ca 15%"}, {"frequency_cm-1": 340, "symmetry": "Eg", "relative_intensity": null, "raman_active": true, "kinetic_energy": "F 100%"}, {"frequency_cm-1": 361, "symmetry": "B1u", "relative_intensity": null, "raman_active": false, "kinetic_energy": "F 97%", "motion": "stretches Mn–F"}, {"frequency_cm-1": 368, "symmetry": "A2g", "relative_intensity": null, "raman_active": false, "kinetic_energy": "F 93%"}, {"frequency_cm-1": 374, "symmetry": "Eu (⊥ c)", "relative_intensity": 5, "raman_active": false, "kinetic_energy": "F 84%", "motion": "stretches Mn–F"}, {"frequency_cm-1": 385, "symmetry": "A1u", "relative_intensity": null, "raman_active": false, "kinetic_energy": "F 100%"}, {"frequency_cm-1": 424, "symmetry": "A1g", "relative_intensity": null, "raman_active": true, "kinetic_energy": "F 100%"}, {"frequency_cm-1": 427, "symmetry": "B2g", "relative_intensity": null, "raman_active": true, "kinetic_energy": "F 100%", "motion": "stretches Mn–F"}]}}, "structure": {"cell": {"a": 5.343, "c": 10.664}, "sites": [["Ca", "4a", 0, 0, 0.25], ["Mn", "4d", 0, 0.5, 0], ["F", "16l", 0.2206, 0.7206, 0.1231]], "relaxed_in": "r²SCAN+U (U = 1.7 eV on Mn)", "starting_structure": "a calculated one from the Materials Project"}, "ground_state": {"method": "r²SCAN+U", "program": "dft", "energy_above_hull_meV_per_atom": 24, "magnetic_order": "antiferromagnetic"}, "notes_on_the_results": {"notes": ["The second strongest line, at 321 cm⁻¹, is 94% as strong as the strongest, so a small error could make them change places. No line or strength counts as a value, since the structure is unstable.", "The Born charges, as means over directions and each element's atoms, are 2.38 for Ca, 2.38 for Mn and −1.19 for F.", "An imaginary frequency means that in r²SCAN+U the crystal would distort along that vibration. Moving the atoms along the vibration at 93i cm⁻¹ would lower the space group to I4cm.", "The remaining notes are on the crystal's structure and ground state.", "Another structure of this formula, one from Alexandria in space group C2/c, lies 12 meV per atom below the crystal."]}, "run_times": {"this_property": ["r²SCAN+U finite-difference Γ-point phonons with their ground state (12 atoms, 75 k-points, spin-polarised): 60 s on 16 vCPUs (AMD EPYC).", "r²SCAN+U single point with Berry-phase polarisation, 7 runs (12 atoms, 5×5×5 k-mesh, spin-polarised): 11 to 35 s each on 4 vCPUs, summing to 2.6 min.", "r²SCAN+U single point with Berry-phase polarisation, 2 runs (12 atoms, 5×5×5 k-mesh, spin-polarised): 10 s each on 16 vCPUs (AMD EPYC).", "HSE06 single point (12 atoms, 16 k-points, spin-polarised): 11 s on 16 vCPUs (AMD EPYC).", "HSE06 DFPT permittivity and Born charges with their ground state (12 atoms, 16 k-points, further k-points of its own for the field's response, spin-polarised): 2.0 min on 16 vCPUs (AMD EPYC).", "Together these used 67 vCPU-minutes."]}}